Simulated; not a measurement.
{"formula": "Ti6Ir5Ga", "space_group": "C2/m", "property": "orbital make-up of the electronic states", "method": {"name": "r²SCAN, with Löwdin's projections of the states", "program": "our DFT code", "known_error": "In our tests on 61 crystals, our DFT code and VASP agreed within 0.05 eV on a centre and 1 point on a share nine times in ten, but another choice of orbitals often changes a share by 10 to 60% of itself, and typically moves a centre by 0.1 eV, or by 0.3 for an early metal's d and 0.7 for a metal's p."}, "notes": ["Our DFT code projects the states on free atoms' orbitals, made orthogonal by Löwdin's method, and our own script averages over energy, so counts and shares are approximate.", "A shell's centre is the mean energy of the middle 80% of its filled states, over all its element's atoms, and its marks are the means around their 10% and 90% points. Its count includes its share of the bonds, so a formally empty shell has one too.", "Energies are from the Fermi level, and states are counted down to −12 eV, or −17 for Ti 3d, Ga 4s and Ga 4p. A shell may have gaps between its marks, so its centre is a mean and needn't be a level. Weight in a distant band can pull a mark far out, and the centre too.", "Densities of states are of both spins, and are converged to about 5%, except beside narrow peaks and in dips. Those at the Fermi level are averaged over about 0.1 eV, so beside a steep edge they take in its tail.", "The rest of the states lies in shells that aren't named, such as most elements' outer s, or in no orbital, as between the atoms. Most metals' empty p shells aren't projected on, so their neighbours' counts and shares take in part of that weight.", "These states are calculated without spin–orbit coupling, which would split Ir 5d.", "The remaining notes are on the crystal's structure and ground state.", "r²SCAN can give a metal moments that are too large, or that the real one lacks, and can choose the wrong order."], "values": {"filled_shells": {"Ti 3d": {"electrons_per_atom": 2.9, "centre_eV": -2.47, "lower_mark_eV": -5.1, "upper_mark_eV": -0.3}, "Ir 5d": {"electrons_per_atom": 7.9, "centre_eV": -3.5, "lower_mark_eV": -5.1, "upper_mark_eV": -1.7}, "Ga 4s": {"electrons_per_atom": 1.2, "centre_eV": -7.4, "lower_mark_eV": -8.9, "upper_mark_eV": -2.8}, "Ga 4p": {"electrons_per_atom": 2.7, "centre_eV": -3.37, "lower_mark_eV": -6.1, "upper_mark_eV": -0.8}}, "states_at_the_fermi_level_per_eV_per_atom": 0.25, "mean_states_per_eV_per_atom_in_ranges_from_the_fermi_level": {"−1.5 to 0 eV": 0.63, "−0.3 to 0 eV": 0.64, "0 to 0.3 eV": 0.21, "0 to 1.5 eV": 0.99}, "shares_at_the_fermi_level_percent": {"Ti 3d": 65, "Ir 5d": 17, "Ga 4p": 4, "Ga 4s": 1, "the rest": 14}, "states_at_the_fermi_level_per_eV_per_atom_of_its_element": {"Ti 3d": 0.33, "Ir 5d": 0.1, "Ga 4s": 0.035, "Ga 4p": 0.11}}, "structure": {"cell": {"a": 13.7, "b": 5.934, "c": 4.528, "beta": 101.92}, "sites": [["Ti", "4g", 0, 0.2495, 0], ["Ti", "8j", 0.1759, 0.248, 0.6334], ["Ir", "2c", 0, 0, 0.5], ["Ir", "4i", 0.158, 0, 0.117], ["Ir", "4i", 0.3443, 0, 0.8926], ["Ga", "2d", 0, 0.5, 0.5]], "relaxed_in": "r²SCAN", "starting_structure": "a calculated one from the Alexandria database"}, "ground_state": {"method": "r²SCAN", "program": "our DFT code", "energy_above_hull_meV_per_atom": 10, "magnetic_order": "antiferromagnetic"}, "notes_on_the_results": {"notes": ["Within 1.5 eV of the Fermi level the density of states, per eV and atom and averaged over about 0.1 eV, is highest (1.75) at +1.35 eV. Within 1.5 eV of the Fermi level it is lowest (0.20) at +0.10 eV."]}, "run_times": {"this_property": ["Our DFT code, r²SCAN single point with density of states (24 atoms, 245 k-points, 1,152-point k-mesh for the density of states, spin-polarised): 3.5 min on 16 vCPUs (AMD EPYC)."]}}